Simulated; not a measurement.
{"formula": "SrMgPt4", "space_group": "F-43m", "property": "Bader charges", "method": {"name": "r²SCAN, with Bader's analysis of the density", "program": "our DFT code", "known_error": "In our tests on over 100 crystals, our DFT code's and VASP's mean charges of an element differed by 0.01 e in the median, and by about 0.3 e at most, in perchlorates, where our DFT code's match a calculation with all the electrons."}, "notes": ["A Bader charge is not an oxidation state: in a salt it's usually smaller, and in an alloy it also counts how the atoms share the space.", "Our own script averages the atoms' charges, and gives any maximum of the density on a bond between two like atoms of a non-metal or metalloid to those atoms.", "Electrons between the atoms, as in an electride, count as an atom's unless the density has a maximum there.", "The values leave out spin–orbit coupling."], "structure": {"cell": {"a": 7.64}, "sites": [["Sr", "4a", 0, 0, 0], ["Mg", "4c", 0.25, 0.25, 0.25], ["Pt", "16e", 0.6244, 0.6244, 0.6244]], "relaxed_in": "r²SCAN", "starting_structure": "a calculated one from the Alexandria database"}, "values": {"mean_charges_e": {"Sr": 1.36, "Mg": 1.6, "Pt": -0.74}, "mean_basin_volumes_Å3": {"Sr": 16.0, "Mg": 7.1, "Pt": 22.1}}, "ground_state": {"method": "r²SCAN", "program": "our DFT code", "energy_above_hull_meV_per_atom": 86, "magnetic_order": "none"}, "run_times": {"this_property": ["Our DFT code, r²SCAN single point with Bader charges (6 atoms, 9×9×9 k-mesh): 15 s on 4 vCPUs (Intel Xeon)."]}}